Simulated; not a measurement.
{"formula": "PbLa2Br8", "space_group": "C2/m", "property": "refractive index and optical absorption", "method": {"name": "r²SCAN with spin–orbit coupling, by independent particles, with the shift that would give HSE06's gap without the coupling, and without excitons, local fields or phonons", "program": "dft", "known_error": "In our tests it missed 15 measured gaps of compounds of Tl, Pb or Bi by 0.4 eV on average, mostly too low, and eight refractive indices were 4% too high."}, "notes": ["Each transition is smeared by 0.1 eV, which limits how well an onset is placed.", "Local fields would lower the index and the absorption most for light polarised perpendicular to its layers. In our tests on four layered semiconductors, that index less the one within the layers was 0.2 to 0.6 too high, so a large birefringence may be half the real one, and a small one many times too small or of the wrong sign. r²SCAN misplaces the f levels of La, so the transitions from or to them are unreliable.", "In our tests on five halides of Tl or Pb, HSE06's gap with the coupling was 0.4 to 1.0 eV narrower than the measured one.", "The remaining notes are on the crystal's structure and ground state.", "Without spin–orbit coupling, the gap in r²SCAN+rVV10 of a halide of Tl or Pb is typically about 10% too narrow.", "With spin–orbit coupling a gap in r²SCAN+rVV10 is usually too narrow, so it needn't be nearer the real one than the gap without."], "structure": {"cell": {"a": 21.67, "b": 4.293, "c": 7.744, "beta": 90.05}, "sites": [["Pb", "2a", 0, 0, 0], ["La", "4i", 0.3386, 0, 0.6699], ["Br", "4i", 0.1088, 0, 0.5462], ["Br", "4i", 0.1407, 0, 0.0411], ["Br", "4i", 0.2646, 0, 0.3137], ["Br", "4i", 0.481, 0, 0.7358]], "relaxed_in": "r²SCAN+rVV10", "starting_structure": "a calculated one from the Alexandria database"}, "values": {"refractive_index_at_long_wavelengths": 2.09, "electronic_permittivity": 4.37, "refractive_index_at_589_nm": 2.18, "refractive_index_at_589_nm_by_polarisation": {"at 42° from c": 2.06, "along b": 2.23, "at 42° from a": 2.24}, "birefringence_at_long_wavelengths": 0.148, "birefringence_at_589_nm": 0.182, "abbe_number": 16, "onset_of_direct_absorption_at_1_per_μm_eV": 3.47, "onset_above_band_gap_eV": 0.08, "onset_of_direct_absorption_at_10_per_μm_eV": 3.88, "direct_absorption_at_589_nm_per_μm": 0, "efficiency_of_an_ideal_solar_cell_0.5_μm_thick_by_direct_absorption_percent": 1.3}, "ground_state": {"method": "r²SCAN+rVV10", "program": "dft", "energy_above_hull_meV_per_atom": 45, "magnetic_order": "none"}, "notes_on_the_results": {"notes": ["Every transition is moved up by 0.60 eV, which without the coupling would make the least direct gap 3.80 eV, as in HSE06. The coupling narrows r²SCAN's least direct gap by 0.33 eV, to 2.87 eV, which the shift makes 3.47 eV. It narrows r²SCAN's band gap by 0.32 eV, and the same change turns the 3.71 eV in HSE06 into 3.39 eV.", "Up to 10 eV, the mean ε₂, smoothed by 0.1 eV, has a peak of 6.0 at 7.4 eV.", "Without the coupling, by the same functional and shift, absorption would reach 1 per μm at 3.93 eV, which is 0.22 eV above its band gap of 3.71 eV; the index at 589 nm would be 2.15; the Abbe number would be 19.3; a film's efficiency would be 0.1%."]}, "run_times": {"this_property": ["r²SCAN single point, 2 runs (11 atoms): 9 s (36 k-points) and 22 s (135 k-points) on 4 vCPUs (Intel Xeon).", "r²SCAN single point with band energies (11 atoms, 36 k-points, bands at 63 k-points): 7 s on 16 vCPUs (AMD EPYC).", "r²SCAN single point with band energies (11 atoms, 36 k-points, bands at 29 k-points): 34 s on 4 vCPUs (Intel Xeon).", "HSE06 single point with band energies (11 atoms, 25 k-points, bands at 8 k-points): 17 s on 16 vCPUs (AMD EPYC).", "r²SCAN+SOC single point with band energies (11 atoms, 36 k-points, with a search for the band edges over many further k-points): 18 s on 16 vCPUs (Intel Xeon).", "r²SCAN+SOC single point with independent-particle optics (11 atoms, 36 k-points, 972-point k-mesh for the optics, 266 bands): 7.9 min on 16 vCPUs (AMD EPYC).", "r²SCAN single point with independent-particle optics (11 atoms, 36 k-points, 972-point k-mesh for the optics, 133 bands): 37 s on 16 vCPUs (AMD EPYC).", "r²SCAN single point with independent-particle optics (11 atoms, 60 k-points, 30-point k-mesh for the optics, 133 bands, k·p interpolation between the k-points): 52 s on 4 vCPUs (Intel Xeon).", "Together these used 2.6 vCPU-hours."]}}